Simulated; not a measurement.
{"formula": "CaAgRhF6", "space_group": "P4_2nm", "property": "electronic permittivity and Born charges", "method": {"name": "HSE06 perturbation theory, with the ions held, on the structure from r²SCAN", "program": "dft", "known_error": "In our tests of HSE06 on 19 crystals without moments, the electronic permittivity was typically 2% from the measured one, and at worst 35% too low."}, "notes": ["The indices and the reflectance, at normal incidence, hold well below the gap and above the vibrations, and the polarisability is by Clausius and Mossotti's relation. A single permittivity is a mean over directions, and the single index and the reflectance follow from the mean electronic permittivity. The principal indices are listed lowest first, and the birefringence is their spread.", "Tensors have x along a and y in the plane of a and b, and a Born tensor is that of the atom at its site's listed position, with a row for each direction of the field. An element's sites are numbered in the structure's order.", "The structure's stability wasn't tested in HSE06.", "The remaining notes are on the crystal's structure and ground state.", "r²SCAN puts Cu's and Ag's filled d levels too high, so such a compound's gap is typically 1 to 2 eV too narrow, and can close."], "structure": {"cell": {"a": 5.111, "c": 10.268}, "sites": [["Ag", "2a", 0, 0, 0], ["Ca", "2a", 0, 0, 0.3274], ["Rh", "2a", 0, 0, 0.664], ["F", "4c", 0.1767, 0.1767, 0.5151], ["F", "4c", 0.1895, 0.1895, 0.805], ["F", "4c", 0.2251, 0.2251, 0.1721]], "relaxed_in": "r²SCAN", "starting_structure": "a calculated one from the Alexandria database"}, "values": {"electronic_permittivity": 2.54, "refractive_index": 1.59, "principal_refractive_indices": [1.584, 1.584, 1.609], "birefringence": 0.024, "reflectance_below_the_gap": 0.052, "electronic_polarisability_Å3_per_formula_unit": 10.8, "electronic_permittivity_tensor": [[2.51, 0, 0], [0, 2.51, 0], [0, 0, 2.59]], "born_charges_e": [{"site": "Ag", "mean": 1.36, "tensor": [[1.31, -0.1, 0], [-0.1, 1.31, 0], [0, 0, 1.47]]}, {"site": "Ca", "mean": 2.55, "tensor": [[2.46, -0.17, 0], [-0.17, 2.46, 0], [0, 0, 2.73]]}, {"site": "Rh", "mean": 2.79, "tensor": [[2.69, -0.3, 0], [-0.3, 2.69, 0], [0, 0, 2.99]]}, {"site": "F1", "mean": -1.07, "tensor": [[-0.89, -0.39, 0.36], [-0.39, -0.89, 0.36], [0.25, 0.25, -1.44]]}, {"site": "F2", "mean": -1.15, "tensor": [[-1.03, -0.51, -0.35], [-0.51, -1.03, -0.35], [-0.37, -0.37, -1.39]]}, {"site": "F3", "mean": -1.13, "tensor": [[-1.31, -0.81, 0.11], [-0.81, -1.31, 0.11], [0.05, 0.05, -0.76]]}]}, "ground_state": {"method": "r²SCAN", "program": "dft", "energy_above_hull_meV_per_atom": 38, "magnetic_order": "none"}, "run_times": {"this_property": ["HSE06 single point (18 atoms, 16 k-points): 14 s on 16 vCPUs (AMD EPYC).", "HSE06 DFPT permittivity and Born charges with their ground state (18 atoms, 16 k-points, further k-points of its own for the field's response): 54 s on 16 vCPUs (AMD EPYC).", "Together these used 18 vCPU-minutes."]}}